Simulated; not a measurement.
{"formula": "LaY2PuO8", "space_group": "Cmmm", "property": "refractive index and optical absorption", "method": {"name": "r²SCAN by independent particles, moved to HSE06's gap, without excitons, local fields, phonons or spin–orbit coupling", "program": "dft", "known_error": "We have no test on magnets, and in our tests on 54 other crystals with direct gaps over 1.2 eV, it missed the refractive index measured below the gap by 3% on average."}, "notes": ["In a magnet one shift for all transitions is crude, and those within an ion's own shell, which colour many such crystals, are missing. With Pu, spin–orbit coupling could lower the edge by anything from almost nothing to about 1.2 eV, and no value from this spectrum is corrected for that. If p, d or f levels of Pu form a band edge, spin–orbit coupling mixes them, which can brighten a weak or forbidden transition, though not one that parity forbids, and can shrink the spread between polarisations. r²SCAN misplaces the f levels of La and Pu, so the transitions from or to them are unreliable.", "Spin–orbit coupling, which is left out, splits a partly filled f shell, and may change the gap and this spectrum markedly.", "The onsets share the error of HSE06's gap. We have no test on such magnets, and in our tests on four magnetic dioxides of actinides HSE06 missed the measured gap by 0.3 eV on average.", "The remaining notes are on the crystal's structure and ground state.", "A partly filled 5f shell has several states in r²SCAN, and a calculation can end in one that is up to 0.1 eV per atom above the lowest, with another gap and another ranking of the magnetic orders.", "r²SCAN puts the filled 5f levels of plutonium too high and the empty ones too low, so the real gap may be much wider than r²SCAN's, as it was by 1.5 to 2 eV in our tests of three dioxides.", "With spin–orbit coupling a gap in r²SCAN is usually too narrow, so it needn't be nearer the real one than the gap without.", "r²SCAN can choose the wrong magnetic order, or give one to a crystal that really has none."], "caution": "Some of these results are doubtful; see the notes after them.", "structure": {"cell": {"a": 7.181, "b": 7.191, "c": 7.15}, "sites": [["La", "2a", 0, 0, 0], ["Y", "4l", 0, 0.5, 0.2442], ["Pu", "2d", 0, 0, 0.5], ["O", "4g", 0.3178, 0, 0], ["O", "4h", 0.2786, 0, 0.5], ["O", "8n", 0, 0.1866, 0.291]], "relaxed_in": "r²SCAN", "starting_structure": "a calculated one from the Alexandria database"}, "values": {"refractive_index_at_long_wavelengths": 2.16, "electronic_permittivity": 4.68, "refractive_index_at_589_nm": 2.34, "refractive_index_at_589_nm_by_polarisation": {"along a": 2.5, "along b": 2.17, "along c": 2.34}, "birefringence_at_long_wavelengths": 0.156, "birefringence_at_589_nm": 0.328, "abbe_number": null, "onset_of_direct_absorption_at_1_per_μm_eV": 2.17, "onset_above_band_gap_eV": 0.03, "onset_of_direct_absorption_at_10_per_μm_eV": 3.11, "direct_absorption_at_589_nm_per_μm": 0, "efficiency_of_an_ideal_solar_cell_0.5_μm_thick_by_direct_absorption_percent": 14.6}, "ground_state": {"method": "r²SCAN", "program": "dft", "energy_above_hull_meV_per_atom": 105, "magnetic_order": "antiferromagnetic"}, "notes_on_the_results": {"notes": ["Every transition is moved up by 0.99 eV, which makes the least direct gap 2.14 eV, as in HSE06. That is also its band gap.", "The transition across r²SCAN's least direct gap is weak: its Kane energy 2|p|²/m is 0.03 eV, as a mean over polarisations (0.09 along a, 0.00 along b and 0.00 along c). No transition at that point up to 3.0 eV higher has a mean Kane energy of 1 eV.", "Some polarisation reaches 1 per μm at 2.14 eV, but from 2.67 to 2.85 eV none does, and only at 3.10 eV do they all. By axis, it is first reached at 2.14 eV along a, 3.10 eV along b and 2.85 eV along c. In between, the strongest absorption falls back to 0.90 per μm, at 2.68 eV.", "Up to 9 eV, the mean ε₂, smoothed by 0.1 eV, has 5 peaks, of which the lowest in energy and the most prominent are 0.33 at 2.4 eV, 3.2 at 3.7 eV, 3.9 at 6.4 eV and 5.2 at 7.4 eV.", "The mean index rises by 0.0654 from 656 to 486 nm, for an Abbe number of 20.5, which doesn't count, since the crystal absorbs at or near those wavelengths.", "Sunlight (AM1.5G) offers 11.8 mA/cm² above the band gap of 2.14 eV, of which a film 500 nm thick on a mirror, with no reflection at its front, absorbs 8.7. With only the radiative loss of a perfect absorber with that gap, a film's efficiency would be 14.6%.", "A weaker band lies below the main absorption, and the onset at 1 per μm may be either's.", "The remaining notes are on the crystal's structure and ground state.", "The ground state's moments on plutonium are the spins alone, without the orbital moments that spin–orbit coupling brings. The real moments on plutonium, and their order, may be quite different, or they may vanish."]}, "run_times": {"this_property": ["HSE06 single point with band energies, 2 runs (24 atoms, 16 k-points, bands at 6 k-points, spin-polarised): 7.9 to 12 min each on 16 vCPUs (Intel Xeon).", "PBEsol+U single point, 2 runs (24 atoms, 8 k-points, spin-polarised): 32 to 35 s each on 4 vCPUs (Intel Xeon).", "PBEsol+U search for the lowest filling of the orbitals (24 atoms, 8 k-points, spin-polarised, light settings): 82 s on 4 vCPUs (Intel Xeon).", "r²SCAN single point with independent-particle optics, 2 runs (24 atoms, 108 k-points, spin-polarised): 1.8 min (1 k-point for the optics, 100 empty bands) and 35 min (145 empty bands, k·p interpolation between the k-points) on 16 vCPUs (Intel Xeon).", "Together these used 15 vCPU-hours."]}}